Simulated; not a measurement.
{"formula": "Y3Sc2S7", "space_group": "C2/m", "property": "Bader charges", "method": {"name": "r²SCAN, with Bader's analysis of the density", "program": "our DFT code", "known_error": "In our tests on over 100 crystals, our DFT code's and VASP's mean charges of an element differed by 0.01 e in the median, and by about 0.3 e at most, in perchlorates, where our DFT code's match a calculation with all the electrons."}, "notes": ["Sites are numbered by element in the order of the structure's list, and are given only where an element's atoms differ by 0.05 e or more.", "A Bader charge is not an oxidation state: in a salt it's usually smaller, and in an alloy it also counts how the atoms share the space.", "Our own script averages the atoms' charges, and gives any maximum of the density on a bond between two like atoms of a non-metal or metalloid to those atoms.", "Electrons between the atoms, as in an electride, count as an atom's unless the density has a maximum there."], "caution": "The crystal's structure or ground state is in some doubt; see the notes after the results.", "structure": {"cell": {"a": 12.417, "b": 3.74, "c": 11.381, "beta": 105.16}, "sites": [["Y", "2a", 0, 0, 0], ["Y", "4i", 0.3037, 0, 0.2013], ["Sc", "4i", 0.1109, 0, 0.4292], ["S", "2d", 0, 0.5, 0.5], ["S", "4i", 0.0328, 0, 0.7764], ["S", "4i", 0.2638, 0, 0.6375], ["S", "4i", 0.338, 0, 0.9459]], "relaxed_in": "r²SCAN", "starting_structure": "a calculated one from the Open Quantum Materials Database"}, "values": {"mean_charges_e": {"Y": 2.0, "Sc": 1.82, "S": -1.38}, "charges_of_unlike_sites_e": {"Y1": 1.96, "Y2": 2.02, "S1": -1.4, "S2": -1.34, "S3": -1.38, "S4": -1.39}, "mean_basin_volumes_Å3": {"Y": 14.5, "Sc": 10.5, "S": 27.3}}, "ground_state": {"method": "r²SCAN", "program": "our DFT code", "energy_above_hull_meV_per_atom": 13, "magnetic_order": "none"}, "notes_on_the_results": {"notes": ["The remaining notes are on the crystal's structure and ground state.", "Another structure of this formula, one built by analogy with a form of Ho₃Sc₂S₇, in space group Cm, lies 7 meV per atom below the crystal."]}, "run_times": {"this_property": ["Our DFT code, r²SCAN single point with Bader charges (12 atoms, 432 k-points): 9 s on 16 vCPUs (AMD EPYC)."]}}